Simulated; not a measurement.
{"formula": "ZrAuZn", "space_group": "Immm", "property": "orbital make-up of the electronic states", "method": {"name": "r²SCAN, with Löwdin's projections of the states", "program": "our DFT code", "known_error": "In our tests on 61 crystals, our DFT code and VASP agreed within 0.05 eV on a centre and 1 point on a share nine times in ten, but another choice of orbitals often changes a share by 10 to 60% of itself, and typically moves a centre by 0.1 eV, or by 0.3 for an early metal's d and 0.7 for a metal's p."}, "notes": ["Our DFT code projects the states on free atoms' orbitals, made orthogonal by Löwdin's method, and our own script averages over energy, so counts and shares are approximate.", "A shell's centre is the mean energy of the middle 80% of its filled states, over all its element's atoms, and its marks are the means around their 10% and 90% points. Its count includes its share of the bonds, so a formally empty shell has one too.", "In our tests against measurement (in arXiv:1505.05245 and arXiv:2007.11150), r²SCAN put the d states of Zn and Cd 1.6 to 3.2 eV too high.", "Energies are from the Fermi level, and states are counted down to −12 eV, or −17 for Zr 4d and Zn 3d. A shell may have gaps between its marks, so its centre is a mean and needn't be a level. Weight in a distant band can pull a mark far out, and the centre too.", "Densities of states are of both spins, and are converged to about 5%, except beside narrow peaks and in dips. Those at the Fermi level are averaged over about 0.1 eV, so beside a steep edge they take in its tail.", "The rest of the states lies in shells that aren't named, such as most elements' outer s, or in no orbital, as between the atoms. Most metals' empty p shells aren't projected on, so their neighbours' counts and shares take in part of that weight.", "These states are calculated without spin–orbit coupling, which would split Au 5d."], "structure": {"cell": {"a": 4.547, "b": 5.798, "c": 7.979}, "sites": [["Zr", "4g", 0, 0.2525, 0], ["Au", "4i", 0, 0, 0.3254], ["Zn", "4j", 0.5, 0, 0.1607]], "relaxed_in": "r²SCAN", "starting_structure": "a calculated one from the Alexandria database"}, "values": {"filled_shells": {"Zr 4d": {"electrons_per_atom": 3.4, "centre_eV": -2.25, "lower_mark_eV": -6.3, "upper_mark_eV": -0.4}, "Au 5d": {"electrons_per_atom": 9.6, "centre_eV": -5.31, "lower_mark_eV": -6.8, "upper_mark_eV": -4.1}, "Zn 3d": {"electrons_per_atom": 9.9, "centre_eV": -7.61, "lower_mark_eV": -7.9, "upper_mark_eV": -6.8}}, "states_at_the_fermi_level_per_eV_per_atom": 0.46, "mean_states_per_eV_per_atom_in_ranges_from_the_fermi_level": {"−1.5 to 0 eV": 0.58, "−0.3 to 0 eV": 0.47, "0 to 0.3 eV": 0.5, "0 to 1.5 eV": 0.54}, "shares_at_the_fermi_level_percent": {"Zr 4d": 62, "Au 5d": 6, "Zn 3d": 1, "the rest": 31}, "states_at_the_fermi_level_per_eV_per_atom_of_its_element": {"Zr 4d": 0.87, "Au 5d": 0.079, "Zn 3d": 0.011}}, "ground_state": {"method": "r²SCAN", "program": "our DFT code", "energy_above_hull_meV_per_atom": 19, "magnetic_order": "none"}, "notes_on_the_results": {"notes": ["Within 1.5 eV of the Fermi level the density of states, per eV and atom and averaged over about 0.1 eV, is highest (0.90) at the upper end of that range. Within 1.5 eV of the Fermi level it is lowest (0.36) at +1.25 eV.", "The remaining notes are on the crystal's structure and ground state.", "The crystal lies 19 meV per atom above another structure of this formula, one from Alexandria in space group P6_3/mmc."]}, "run_times": {"this_property": ["Our DFT code, r²SCAN single point with density of states (6 atoms, 10×10×10 k-mesh, 18×18×18 k-mesh for the density of states): 34 s on 16 vCPUs (Intel Xeon)."]}}